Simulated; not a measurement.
{"formula": "Ag5AuZn4", "space_group": "C2/m", "property": "optical response and colour of a metal", "method": {"name": "r²SCAN", "program": "dft", "known_error": "In our tests on 21 metals, its reflectance near 633 nm missed the measured one by 4 percentage points in the median, but by 19 to 28 in copper, TiN and AuAl₂, and in an earlier test by 38 in VN."}, "notes": ["The spectrum is that of independent particles, without local fields or spin–orbit coupling. The free electrons' damping isn't calculated, but taken as 0.1 eV. The transitions between bands are smeared by 0.1 eV, and their lifetimes, which would smooth peaks and dips, are left out.", "A reflectance is a flat surface's at normal incidence, and the colour is that of its mirror reflection in daylight. They and ε are means over polarisations. The film is free-standing and has that mean ε, and the sunlight is AM1.5G. The sphere is far smaller than the wavelength, and a value for a range is a mean over photon energy.", "r²SCAN puts the filled d bands of Ag too high, so any transitions from them begin too low, in a true metal by some tenths of an eV.", "The lowest plasmon is taken as the first energy at which ε₁ rises through zero with an ε₂ under 2, or under 5 if that zero is sharp."], "structure": {"cell": {"a": 13.986, "b": 2.897, "c": 8.33, "beta": 98.9}, "sites": [["Ag", "2a", 0, 0, 0], ["Ag", "4i", 0.3139, 0, 0.9107], ["Ag", "4i", 0.3479, 0, 0.2678], ["Au", "2c", 0, 0, 0.5], ["Zn", "4i", 0.1845, 0, 0.4155], ["Zn", "4i", 0.458, 0, 0.7389]], "relaxed_in": "r²SCAN", "starting_structure": "a calculated one from the Alexandria database"}, "values": {"unscreened_plasma_energy_of_free_electrons_eV": 6.16, "least_unscreened_plasma_energy_over_polarisations_eV": 5.77, "polarisation_of_plasmon_and_onset": "in the direction in which the crystal conducts best", "lowest_plasmon_eV": null, "interband_onset_eV": null, "reflectance_percent": {"450 nm": 74, "550 nm": 76, "633 nm": 77, "650 nm": 77}, "permittivity_at_633_nm": {"ε1": -20, "ε2": 17}, "interband_ε2": {"0.5 eV": 122, "0.75 eV": 84, "1 eV": 49, "1.25 eV": 33, "1.5 eV": 23, "2 eV": 15, "3 eV": 5.8, "5 eV": 3.3}, "plasmonic_quality_−ε1/ε2_at_633_nm": 1.2, "colour_CIELAB": {"L*": 90, "a*": 0, "b*": 1, "C*": 1}, "sunlight_absorbed_by_an_opaque_piece_percent": 21, "daylight_through_a_10_nm_film_percent": 24, "width_of_hyperbolic_range_eV": 0.0, "absorption_of_a_small_sphere_in_water_um2_per_um3": {"400 to 700 nm": 14, "700 to 1350 nm": 2.4}, "mean_interband_ε2_from_800_to_2500_nm": 58}, "ground_state": {"method": "r²SCAN", "program": "dft", "energy_above_hull_meV_per_atom": 88, "magnetic_order": "none"}, "notes_on_the_results": {"notes": ["The free electrons' plasma energy is 6.16 eV (6.5 along b, 6.2 at 22° from c and 5.8 at 31° from a). The plasmon is given for light polarised in the direction in which the crystal conducts best. That polarisation's ε₁ first rises through zero at 7.75 eV, but with an ε₂ of 2.1 that is too damped to count as a plasmon. With such a loss a zero counts only if its width is under a fifth of its energy, and this one's width is more than that energy. That polarisation has no plasmon up to 22 eV.", "For light polarised in the direction in which the crystal conducts best, the ε₂ of the transitions between bands is already over 1 at 0.3 eV, the lowest energy that is looked at, so no onset is given.", "At 633 nm, depending on the polarisation, the reflectance runs from 73 to 80%, a contrast of 8 points by the unrounded values.", "The absorption of a small sphere of it in water has no strong, clear peak between 0.5 and 5 eV, but rises to 132 μm² per μm³ by 5 eV. The sphere's plasmon needs ε₁ near −3.5 and a small ε₂.", "From 7.75 eV to 8 eV, the highest that is looked at, ε₁ is negative for one polarisation and positive for another. But to count as hyperbolic it has to be larger in size than ε₂ in both, and no such range is 0.05 eV wide. Within that stretch it comes nearest at 7.99 eV, where ε is −0.12 + 2.0i at 32° from c and 0.10 + 2.1i along b."]}, "run_times": {"this_property": ["r²SCAN single point with independent-particle optics (10 atoms, 432 k-points, 216-point k-mesh for the optics, 134 bands, k·p interpolation between the k-points): 63 s on 16 vCPUs (Intel Xeon)."]}}